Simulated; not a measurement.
{"formula": "SrLa3Y2Te6", "space_group": "C2/m", "property": "plasma frequency and Fermi velocity", "method": {"name": "r²SCAN+rVV10", "program": "The DFT code and BoltzTraP2 26.3.1", "known_error": "In our tests on 28 metals, its plasma frequencies missed the measured ones by 13% in the median and were mostly too high, most of all in the magnets Fe and FeSn, at 1.7 and 2.6 times the measured."}, "notes": ["BoltzTraP2 interpolated the bands from 3554 irreducible k-points. The sums over the Fermi surface are at 300 K, without spin–orbit coupling. The plasma frequency is Drude's, unscreened. All electrons are taken to have one mean free path λ, which isn't calculated. Correlations that make electrons heavier are left out."], "values": {"plasma_frequency_eV": 3.74, "rms_fermi_velocity_1e5_m_per_s": 5.44, "resistivity_times_mean_free_path_1e-16_ohm_m2": 20.6, "lowest_plasma_frequency_eV": 3.28, "highest_plasma_frequency_eV": 4.0, "resistivity_times_mean_free_path_along_best_axis_1e-16_ohm_m2": 18.4, "resistivity_times_mean_free_path_along_worst_axis_1e-16_ohm_m2": 26.4}, "structure": {"cell": {"a": 19.693, "b": 4.489, "c": 9.057, "beta": 103.89}, "sites": [["Sr", "2a", 0, 0, 0], ["La", "2c", 0, 0, 0.5], ["La", "4i", 0.3363, 0, 0.1728], ["Y", "4i", 0.3307, 0, 0.6605], ["Te", "4i", 0.1684, 0, 0.0954], ["Te", "4i", 0.1695, 0, 0.5738], ["Te", "4i", 0.4933, 0, 0.747]], "relaxed_in": "r²SCAN+rVV10", "starting_structure": "a calculated one from the Alexandria database"}, "ground_state": {"method": "r²SCAN+rVV10", "program": "dft", "energy_above_hull_meV_per_atom": 35, "magnetic_order": "none"}, "notes_on_the_results": {"notes": ["The plasma frequency is 4.00 eV along a, 3.90 along b and 3.28 normal to the ab plane, with a root mean square of 3.74. On their own k-mesh, these sums have 0.59 states per eV and atom at the Fermi level.", "The resistivity times λ is 18.4 × 10⁻¹⁶ Ω m² at 2° from a, 18.7 along b and 26.4 at 2° from the normal to the ab plane, with a harmonic mean of 20.6."]}, "run_times": {"this_property": ["r²SCAN+rVV10 single point with band energies, 11 runs (12 atoms, 135 k-points): from 14 s (bands at 60 k-points) to 73 s (bands at 1,185 k-points) on 16 vCPUs (AMD EPYC), summing to 8.0 min.", "BoltzTraP2, band interpolation and Boltzmann transport, 4 runs (12 atoms, 7 bands): from 3 s (60 irreducible k-points) to 7 s (1,171 irreducible k-points) on 4 vCPUs (AMD EPYC), summing to 19 s.", "BoltzTraP2, band interpolation and Boltzmann transport (12 atoms, 7 bands, 3,554 irreducible k-points): 37 s on 32 vCPUs (AMD EPYC).", "Together these used 2.5 vCPU-hours."]}}